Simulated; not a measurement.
{"formula": "ScZrSb2", "space_group": "R-3m", "property": "orbital make-up of the electronic states", "method": {"name": "r²SCAN+rVV10, with Löwdin's projections of the states", "program": "our DFT code", "known_error": "In our tests on 61 crystals, our DFT code and VASP agreed within 0.05 eV on a centre and 1 point on a share nine times in ten, but another choice of orbitals often changes a share by 10 to 60% of itself, and typically moves a centre by 0.1 eV, or by 0.3 for an early metal's d and 0.7 for a metal's p."}, "notes": ["Our DFT code projects the states on free atoms' orbitals, made orthogonal by Löwdin's method, and our own script averages over energy, so counts and shares are approximate.", "A shell's centre is the mean energy of the middle 80% of its filled states, over all its element's atoms, and its marks are the means around their 10% and 90% points. Its count includes its share of the bonds, so a formally empty shell has one too.", "Energies are from the Fermi level, and states are counted down to −17 eV. A shell may have gaps between its marks, so its centre is a mean and needn't be a level. Weight in a distant band can pull a mark far out, and the centre too.", "Densities of states are of both spins, and are converged to about 5%, except beside narrow peaks and in dips. Those at the Fermi level are averaged over about 0.1 eV, so beside a steep edge they take in its tail.", "The rest of the states lies in shells that aren't named, such as most elements' outer s, or in no orbital, as between the atoms. Most metals' empty p shells aren't projected on, so their neighbours' counts and shares take in part of that weight.", "The d shell of Sc is wide enough to take in part of the neighbours' states, so its weight in the filled states and at the Fermi level can be too high.", "These states are calculated without spin–orbit coupling, which would split Sb 5p."], "values": {"filled_shells": {"Sc 3d": {"electrons_per_atom": 1.9, "centre_eV": -2.64, "lower_mark_eV": null, "upper_mark_eV": -0.6}, "Zr 4d": {"electrons_per_atom": 3.1, "centre_eV": -2.79, "lower_mark_eV": null, "upper_mark_eV": -0.4}, "Sb 5s": {"electrons_per_atom": 1.6, "centre_eV": -10.03, "lower_mark_eV": -10.8, "upper_mark_eV": -8.7}, "Sb 5p": {"electrons_per_atom": 3.9, "centre_eV": -3.27, "lower_mark_eV": -4.8, "upper_mark_eV": -1.8}}, "states_at_the_fermi_level_per_eV_per_atom": 0.55, "mean_states_per_eV_per_atom_in_ranges_from_the_fermi_level": {"−1.5 to 0 eV": 0.24, "−0.3 to 0 eV": 0.42, "0 to 0.3 eV": 0.56, "0 to 1.5 eV": 1.04}, "shares_at_the_fermi_level_percent": {"Zr 4d": 60, "Sc 3d": 23, "Sb 5p": 11, "Sb 5s": 1, "the rest": 5}, "states_at_the_fermi_level_per_eV_per_atom_of_its_element": {"Sc 3d": 0.51, "Zr 4d": 1.31, "Sb 5s": 0.007, "Sb 5p": 0.12}}, "structure": {"cell": {"a": 4.107, "c": 20.381}, "sites": [["Sc", "3a", 0, 0, 0], ["Zr", "3b", 0, 0, 0.5], ["Sb", "6c", 0, 0, 0.2507]], "relaxed_in": "r²SCAN+rVV10", "starting_structure": "a calculated one from the Alexandria database"}, "ground_state": {"method": "r²SCAN+rVV10", "program": "our DFT code", "energy_above_hull_meV_per_atom": 52, "magnetic_order": "none"}, "notes_on_the_results": {"notes": ["Part of Sc 3d lies far down, among the s bands, which pull its lower mark down to −6.7 eV, so that isn't given as a value.", "Part of Zr 4d lies far down, among the s bands, which pull its lower mark down to −6.8 eV, so that isn't given as a value.", "Within 1.5 eV of the Fermi level the density of states, per eV and atom and averaged over about 0.1 eV, is highest (2.16) at +1.45 eV. Within 1.5 eV of the Fermi level it is lowest (0.15) at −1.05 eV."]}, "run_times": {"this_property": ["Our DFT code, r²SCAN+rVV10 single point with density of states (4 atoms, 10×10×10 k-mesh, 19×19×19 k-mesh for the density of states): 20 s on 16 vCPUs (AMD EPYC)."]}}